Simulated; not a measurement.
{"formula": "GeTeSe", "space_group": "P1", "property": "band gap", "method": {"name": "HSE06, without phonons or spin–orbit coupling, but for the values that name the coupling", "program": "dft", "known_error": "In our tests on 27 semiconductors to which it gave under 1 eV, HSE06 missed the measured gap by 0.2 eV on average."}, "notes": ["HSE06's band edges were sought on its k-mesh, at points where the ground state's bands lie at or near their edges, and where its own levels pointed to a narrower gap. So a place that symmetry doesn't fix is usually taken from those bands, and is only rough.", "The change that spin–orbit coupling makes to the gap is from HSE06 made self-consistent with it.", "In our tests on 16 gaps under 4 eV, HSE06 with the coupling was 0.2 eV narrower than measured on average, and it can be 1 eV narrower in an ionic crystal.", "Coordinates of k are in the reciprocal axes of the conventional cell."], "structure": {"cell": {"a": 3.849, "b": 6.477, "c": 7.692, "alpha": 97.2, "beta": 102.47, "gamma": 90.5}, "sites": [["Ge", "1a", 0, 0, 0], ["Ge", "1a", 0.1528, 0.5751, 0.292], ["Te", "1a", 0.0392, 0.1877, 0.3216], ["Te", "1a", 0.4128, 0.1046, 0.8005], ["Se", "1a", 0.02, 0.6314, 0.9882], ["Se", "1a", 0.7349, 0.7234, 0.4626]], "relaxed_in": "r²SCAN+rVV10", "starting_structure": "a calculated one from the Alexandria database"}, "values": {"band_gap_eV": 0.84, "gap_type": "indirect", "valence_top_at": "zone-boundary point k = (0, 0.5, −0.5)", "conduction_bottom_at": "near k = (0, 0.4, 0.13)", "least_direct_gap_eV": 0.97, "least_direct_gap_at": "near k = (0, 0.34, 0.15)", "band_gap_with_spin_orbit_eV": 0.73, "least_direct_gap_with_spin_orbit_eV": 0.88}, "ground_state": {"method": "r²SCAN+rVV10", "program": "dft", "energy_above_hull_meV_per_atom": 72, "band_gap_eV": 0.44, "band_gap_with_spin_orbit_eV": 0.39, "magnetic_order": "none"}, "run_times": {"this_property": ["HSE06 single point with band energies (6 atoms, 84 k-points, bands at 6 k-points): 39 s on 16 vCPUs (AMD EPYC).", "HSE06 single point with band energies (6 atoms, 30 k-points, bands at 5 k-points): 46 s on 16 vCPUs (Intel Xeon).", "HSE06+SOC single point with band energies (6 atoms, 30 k-points, bands at 5 k-points): 2.7 min on 16 vCPUs (Intel Xeon).", "Together these used 66 vCPU-minutes."]}}